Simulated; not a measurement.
{"formula": "Fr2LiGdBr6", "space_group": "Fm-3m", "property": "band gap", "method": {"name": "HSE06, without phonons or spin–orbit coupling, but for the values that name the coupling", "program": "dft", "known_error": "In our tests on ten ionic halides to which it gave 4 to 6 eV, HSE06 was 1.1 to 2.6 eV narrower than the measured band gap."}, "notes": ["That is with the moments along c, and is only an estimate, since a magnet's band edges may be other states in the two methods.", "The remaining notes are on the crystal's structure and ground state.", "Nearly all the compounds of Fr from which the hull is built are copies of like elements' compounds, so a missing competing phase is likelier than usual.", "r²SCAN+rVV10 can choose the wrong magnetic order, or give one to a crystal that really has none."], "caution": "The crystal's structure or ground state is in some doubt; see the notes after the results.", "values": {"band_gap_eV": 5.11, "gap_type": "direct", "valence_top_at": "Γ", "conduction_bottom_at": "Γ", "least_direct_gap_eV": 5.11, "band_gap_with_spin_orbit_eV": 4.87}, "structure": {"cell": {"a": 11.064}, "sites": [["Fr", "8c", 0.25, 0.25, 0.25], ["Li", "4a", 0, 0, 0], ["Gd", "4b", 0.5, 0.5, 0.5], ["Br", "24e", 0.2465, 0, 0]], "relaxed_in": "r²SCAN+rVV10", "starting_structure": "a guess, made by putting other elements into another crystal's structure, with its cell estimated from like compounds, by learned potentials and a fit to DFT's volumes"}, "ground_state": {"method": "r²SCAN+rVV10", "program": "dft", "energy_above_hull_meV_per_atom": 0, "band_gap_eV": 3.44, "band_gap_with_spin_orbit_eV": 3.2, "magnetic_order": "ferromagnetic", "kind_of_order_is_decided_in_this_method": false}, "notes_on_the_results": {"notes": ["Both edges belong to the majority spin.", "The gap with spin–orbit coupling is HSE06's, less the 0.24 eV that the coupling takes from the gap in r²SCAN+rVV10 on this structure.", "The remaining notes are on the crystal's structure and ground state.", "The magnetic order is undecided, since the lowest states are too close to rank with confidence. The spins lie 7.8 Å or more apart and hardly couple, so they would be paramagnetic at all but the lowest temperatures."]}, "run_times": {"this_property": ["HSE06 single point with band energies (10 atoms, 16 k-points, bands at 2 k-points, spin-polarised): 28 s on 16 vCPUs (Intel Xeon)."]}}